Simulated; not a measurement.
{"formula": "BaSr2Bi2", "space_group": "P-3m1", "property": "effective masses", "method": {"name": "r²SCAN+rVV10 without spin–orbit coupling or phonons, as the bare bands' conductivity masses, averaged over each edge's carriers at 300 K", "program": "The DFT code and BoltzTraP2 26.3.1", "known_error": "Without spin–orbit coupling, masses in compounds of Tl, Pb, Bi, Po or At can be far off, and in our tests on two lead chalcogenides were about four times the measured ones or more."}, "notes": ["A carrier's mass is the harmonic mean over directions.", "The distance to the next band is the least at one k-point, among the states within 0.1 eV of the edge.", "Spin–orbit coupling on its heavy atoms can change the masses markedly.", "The remaining notes are on the crystal's structure and ground state.", "Without spin–orbit coupling, the gap in r²SCAN+rVV10 of a compound of Pb, Bi or Po can be far wider than the real one, as it is in PbTe and Bi₂Te₃.", "With spin–orbit coupling a gap in r²SCAN+rVV10 is usually too narrow, so it needn't be nearer the real one than the gap without."], "values": {"electron_mass_mₑ": 0.59, "electron_masses_by_direction_mₑ": {"in the ab plane": 0.58, "along c": 0.63}, "electron_density_of_states_mass_mₑ": 1.4, "effective_density_of_conduction_states_at_300_K_per_cm3": 4.1e+19, "conduction_bottom_at": "M", "distance_to_the_next_conduction_band_eV": 0.6, "hole_mass_mₑ": 0.67, "hole_masses_by_direction_mₑ": {"in the ab plane": 2.4, "along c": 0.27}, "hole_density_of_states_mass_mₑ": 1.6, "effective_density_of_valence_states_at_300_K_per_cm3": 4.9e+19, "valence_top_at": "Γ", "distance_to_the_next_valence_band_eV": 0.35}, "structure": {"cell": {"a": 5.523, "c": 8.289}, "sites": [["Ba", "1a", 0, 0, 0], ["Sr", "2d", "1/3", "2/3", 0.3486], ["Bi", "2d", "1/3", "2/3", 0.768]], "relaxed_in": "r²SCAN+rVV10", "starting_structure": "a calculated one from the Alexandria database"}, "ground_state": {"method": "r²SCAN+rVV10", "program": "dft", "energy_above_hull_meV_per_atom": 6, "magnetic_order": "none"}, "notes_on_the_results": {"notes": ["The conduction band comes within 0.02 eV of its bottom at Γ too."]}, "run_times": {"this_property": ["r²SCAN+rVV10 single point with band energies, 2 runs (5 atoms, 48 k-points): 10 s (bands at 38 k-points) and 11 s (bands at 110 k-points) on 4 vCPUs (AMD EPYC).", "r²SCAN+rVV10 single point with band energies, 4 runs (5 atoms, 48 k-points): from 7 s (bands at 227 k-points) to 8 s (bands at 320 k-points) on 16 vCPUs (AMD EPYC), summing to 31 s.", "BoltzTraP2, band interpolation and Boltzmann transport (5 atoms, 4 bands, 601 irreducible k-points): 26 s on 4 vCPUs (AMD EPYC).", "Together these used 11 vCPU-minutes."]}}